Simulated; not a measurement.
{"formula": "CuAgAuGa", "space_group": "F-43m", "property": "Mössbauer parameters", "of": {"nucleus": "197Au"}, "method": {"name": "r²SCAN", "program": "dft", "known_error": "In our tests on ten salts, and no alloy, its splittings missed the measured ones by 0.4 mm/s on average, and by as much where they were small."}, "notes": ["The parameters are for atoms at rest. They are calculated with harder PAW data than usual. Velocities are for the γ ray of 77.3 keV.", "The values leave out spin–orbit coupling."], "structure": {"cell": {"a": 6.256}, "sites": [["Cu", "4a", 0, 0, 0], ["Ag", "4c", 0.25, 0.25, 0.25], ["Au", "4d", 0.75, 0.75, 0.75], ["Ga", "4b", 0.5, 0.5, 0.5]], "relaxed_in": "r²SCAN", "starting_structure": "a calculated one from the Alexandria database"}, "values": {"sites": {"Au": {"isomer_shift_mm_per_s": null, "quadrupole_splitting_mm_per_s": 0}}}, "ground_state": {"method": "r²SCAN", "program": "dft", "energy_above_hull_meV_per_atom": 89, "magnetic_order": "none"}, "notes_on_the_results": {"notes": ["At Au the isomer shift comes out as +2.40 mm/s.", "By Löwdin's projections, Au's d orbitals hold 9.66 electrons. These counts move charge from anions to cations, so they compare only between sites with like neighbours, and to about 0.03 electron.", "The isomer shift is against a source in Pt, from the density at the nucleus by a straight line that is fitted to the measured shifts of 12 sites. It misses those by nearly a fifth of their range, so the shift isn't given as a value."]}, "run_times": {"this_property": ["r²SCAN single point with electric field gradients, 2 runs (4 atoms, 800 eV cutoff): 45 s (19×19×19 k-mesh) and 89 s (25×25×25 k-mesh) on 4 vCPUs (AMD EPYC).", "r²SCAN single point (4 atoms, 15×15×15 k-mesh): 26 s on 4 vCPUs (Intel Xeon).", "Together these used 11 vCPU-minutes."]}}